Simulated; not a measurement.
{"formula": "Sc4Co2Pd", "space_group": "R-3m", "property": "relaxed structure and formation energy", "method": {"name": "r²SCAN", "program": "dft", "known_error": "On magnetic metals in our tests, it missed measured formation enthalpies by 0.08 eV per atom and volumes by 2% on average. Its competing phases and elements may have used any of our builds. Put on one zero, their energies agreed within 0.13 meV per atom in nine of ten, but about one magnetic run in fifty ended in another state."}, "notes": ["A learned potential took the relaxation's first steps, and DFT finished it. No distortion of lower symmetry was looked for, except any that an order of spins or orbitals brings, so the crystal may be unstable against one.", "The hull is built from a list of measured and predicted phases of these elements, in the same method. Most of those were relaxed by a learned potential and then loosely by DFT, which in a few left the potential's cell as it was.", "In our tests the cohesive energies of 22 transition metals missed by 0.4 eV per atom on average, and a compound carries its elements' errors in proportion.", "The states at the Fermi level are averaged over about 0.1 eV.", "A label such as Sc1 counts that element's sites, in the structure's order.", "The formation energy is relative to hcp Sc (ferromagnetic in r²SCAN, unlike the real metal; the moments lower that metal by about 40 meV per Sc atom), ferromagnetic fcc Co (lower in r²SCAN than its usual form) and fcc Pd (ferromagnetic in r²SCAN, unlike the real metal; the moments lower that metal by about 10 meV per Pd atom).", "Our list of phases has no other structure of this formula, so none was compared.", "r²SCAN puts the magnetic metals Cr, Fe and Co too low in energy beside many of their compounds, so one that has been made can seem unstable, most of all where that element is among its competing phases. In our tests, the formation energies of CoSb, Co₂P, Zr₂Co, HfCo₂, FeGe, FeSi and Cr₃Si lay about 0.1 to 0.2 eV per atom above measured ones, but those of Pt's alloys with Cr or Fe (CrPt₃, FePt, FePt₃ and Fe₃Pt) lay about as far below."], "caution": "Some of these results are doubtful; see the notes after them.", "structure": {"cell": {"a": 4.47, "c": 21.605}, "sites": [["Sc", "6c", 0, 0, 0.1297], ["Sc", "6c", 0, 0, 0.3813], ["Co", "6c", 0, 0, 0.2534], ["Pd", "3a", 0, 0, 0]], "relaxed_in": "r²SCAN", "before_relaxation": {"source": "a calculated one from the Alexandria database", "space_group": "R-3m", "cell": {"a": 4.472, "c": 21.646}, "sites": [["Sc", "6c", 0, 0, 0.1295], ["Sc", "6c", 0, 0, 0.3813], ["Co", "6c", 0, 0, 0.2526], ["Pd", "3a", 0, 0, 0]]}}, "values": {"formation_energy_eV_per_atom": -0.339, "energy_above_hull_meV_per_atom": 115, "cohesive_energy_eV_per_atom": 4.58, "band_gap_eV": 0.0, "states_at_fermi_level_per_eV_per_atom": 0.5, "unenhanced_sommerfeld_coefficient_mJ_per_K2_per_mol_of_atoms": 1.17, "density_g_per_cm3": 5.39, "volume_Å3_per_atom": 17.8, "magnetic_order": "antiferromagnetic", "kind_of_order_is_decided_in_this_method": true, "net_moment_μB_per_formula_unit": 0.0, "dimensions_of_bonding": 3, "is_polar": false, "nearest_neighbours_Å": {"Sc–Co": 2.67, "Sc–Pd": 2.78}, "neighbours": {"Sc1": "4 Co (1 at 2.67 and 3 at 2.80 Å), 1 Pd at 2.80 Å and 6 Sc (3 at 3.04 and 3 at 3.13 Å)", "Sc2": "4 Co (3 at 2.67 and 1 at 2.76 Å), 3 Pd at 2.78 Å and 6 Sc (3 at 3.13 and 3 at 3.31 Å)", "Co": "8 Sc (4 at 2.67, 1 at 2.76 and 3 at 2.80 Å) and 3 Pd at 3.11 Å", "Pd": "8 Sc (6 at 2.78 and 2 at 2.80 Å) and 6 Co at 3.11 Å"}, "lowest_mixture_of_other_formulas": [{"formula": "Sc3Co2Pd", "space_group": "P4/mmm", "share_of_atoms": 0.857, "formation_energy_eV_per_atom": -0.53, "structure_is_from": "Alexandria"}, {"formula": "Sc", "share_of_atoms": 0.143}], "energy_above_that_mixture_meV_per_atom": 115}, "notes_on_the_results": {"notes": ["Only some starts reach its moments, and DFT often gives such a metal moments that the real one lacks, so this one's may not be real.", "In its magnetic order, a distortion strains the crystal by up to 0.6% and shifts atoms by up to 0.01 Å, which is averaged out in the structure that is given."]}, "run_times": {"relaxation_and_ground_state": ["The learned potential PET-OMat, first guess at the structure, which DFT may not use (7 atoms): 10 s on 4 vCPUs (AMD EPYC).", "r²SCAN single point, 8 runs (7 atoms): from 10 s (108 k-points, spin-polarised) to 28 s (392 k-points, spin-polarised, light settings) on 4 vCPUs (AMD EPYC), summing to 2.5 min.", "r²SCAN single point, 8 runs (14 atoms, spin-polarised): from 13 s (196 k-points, light settings) to 46 s (432 k-points) on 16 vCPUs (AMD EPYC), summing to 3.3 min.", "r²SCAN relaxation, 6 runs (spin-polarised): from 14 s (7 atoms, 338 k-points, 7 steps) to 34 s (14 atoms, 160 k-points, 5 steps) on 16 vCPUs (AMD EPYC), summing to 2.2 min.", "r²SCAN single point with band energies (14 atoms, 432 k-points, bands at 278 k-points, spin-polarised): 60 s on 16 vCPUs (AMD EPYC).", "Together these used 1.9 vCPU-hours."]}}